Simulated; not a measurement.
{"formula": "BaCuIn2", "space_group": "Cmcm", "property": "pair of antisites", "of": {"defect": "Cu and In on each other's sites", "charge": 0}, "method": {"name": "r²SCAN supercell, relaxed in a fixed cell", "program": "dft", "known_error": "It wasn't checked against measurement; in our tests larger cells changed it by up to 0.52 eV, and may change it by more where the two atoms aren't neighbours or leave their sites."}, "notes": ["Two nearby atoms of unlike elements, from among Ba, Cu and In, were exchanged in a supercell of 48 atoms that repeats every 12.0 Å, and all atoms were relaxed in the fixed cell."], "structure": {"cell": {"a": 4.4, "b": 12.627, "c": 7.842}, "sites": [["Ba", "4c", 0, 0.0416, 0.25], ["Cu", "4c", 0, 0.7655, 0.25], ["In", "8f", 0, 0.327, 0.0594]], "relaxed_in": "r²SCAN", "starting_structure": "a calculated one from the Alexandria database"}, "values": {"energy_to_exchange_two_nearby_atoms_eV": 0.67}, "ground_state": {"method": "r²SCAN", "program": "dft", "energy_above_hull_meV_per_atom": 91, "magnetic_order": "none"}, "notes_on_the_results": {"notes": ["The cheapest pair that stays exchanged is Cu–In (2.69 Å), whose exchange takes 0.67 eV.", "The mean distance to the atoms that were nearest to each site goes from 2.74 to 2.89 Å with In on Cu's site (5 In and 1 Cu, which end at 2.63 to 3.02 Å) and from 2.81 to 2.60 Å with Cu on In's site (2 In and 2 Cu, which end at 2.53 to 2.70 Å). The only distance that shortens by 0.4 Å or more, to under 3.6 Å, is Ba–Cu, from 3.90 to 3.30 Å. One Cu atom moves by 0.6 Å.", "The final run's finer k-points raised the swap's energy by 0.08 eV, which is included. A learned potential (PET-OMat) gave DFT its first guesses, and found no other low minimum by pushing the atoms around this pair, leaving aside any in which it goes back. Also relaxed: Cu–In (2.77 Å), 0.16 eV higher; Ba–Cu (4.62 Å), 3.55 eV higher. Part of that comparison is only on the relaxation's coarser k-points. Ba–Cu (3.58 Å) and Ba–Cu (3.49 Å) don't count, since on relaxing one of the two atoms goes back to its own site. Further pairs were relaxed only with that potential, which puts Ba–In (3.67 Å), Ba–In (3.80 Å) and Ba–In (3.90 Å) higher, though it can misrank them."]}, "run_times": {"this_property": ["The learned potential PET-OMat, relaxations of a supercell with an antisite pair, 2 runs (48 atoms): 29 s (1 defect position) and 44 s (7 defect positions) on 16 vCPUs (Intel Xeon).", "r²SCAN relaxation in a fixed cell, 7 runs (48 atoms, 16 k-points): from 34 s (4 steps) to 2.0 min (20 steps) on 16 vCPUs, summing to 8.9 min.", "r²SCAN single point, 13 runs: from 9 s (8 atoms, 750 k-points) to 5.7 min (48 atoms, 5×5×5 k-mesh) on 16 vCPUs, summing to 22 min.", "r²SCAN single point (8 atoms, 96 k-points): 11 s on 4 vCPUs (Intel Xeon).", "Together these used 8.6 vCPU-hours.", "Its runs, timed or not, include those on the perfect crystal."]}}